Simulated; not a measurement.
{"formula": "CsCaVO4", "space_group": "P2_1/m", "property": "refractive index and optical absorption", "method": {"name": "r²SCAN by independent particles, moved to HSE06's gap, without excitons, local fields, phonons or spin–orbit coupling", "program": "dft", "known_error": "In our tests on 54 crystals with direct gaps over 1.2 eV, it missed the refractive index measured below the gap by 3% on average, while Abbe numbers were about a quarter too high, and absorption near the edge was often only half the measured."}, "notes": ["The onsets share the error of HSE06's gap. In our tests on 35 oxides of early transition metals to which it gave over 4 eV, HSE06's gap was always wider than the measured one, mostly an edge of absorption, by 1.0 eV on average.", "Coordinates of k are in the reciprocal axes of the conventional cell.", "The remaining notes are on the crystal's structure and ground state.", "In a chromate or an alkali metal's vanadate, the gap in r²SCAN can be too wide, as four were by 15 to 23% in our tests."], "values": {"refractive_index_at_long_wavelengths": 1.78, "electronic_permittivity": 3.17, "refractive_index_at_589_nm": 1.81, "refractive_index_at_589_nm_by_polarisation": {"along b": 1.77, "nearly perpendicular to the ab plane": 1.8, "at 3° from a": 1.86}, "birefringence_at_long_wavelengths": 0.076, "birefringence_at_589_nm": 0.083, "abbe_number": 35, "onset_of_direct_absorption_at_1_per_μm_eV": 5.76, "onset_above_band_gap_eV": 0.11, "onset_of_direct_absorption_at_10_per_μm_eV": 5.79, "direct_absorption_at_589_nm_per_μm": 0, "efficiency_of_an_ideal_solar_cell_0.5_μm_thick_by_direct_absorption_percent": 0.0}, "structure": {"cell": {"a": 5.83, "b": 5.948, "c": 7.917, "beta": 107.26}, "sites": [["Cs", "2e", 0.2134, 0.25, 0.4347], ["Ca", "2e", 0.2913, 0.25, 0.957], ["V", "2e", 0.7486, 0.25, 0.8501], ["O", "2e", 0.9235, 0.25, 0.7106], ["O", "2e", 0.9442, 0.25, 0.0554], ["O", "4f", 0.4425, 0.5232, 0.1728]], "relaxed_in": "r²SCAN", "starting_structure": "a calculated one from the Alexandria database"}, "ground_state": {"method": "r²SCAN", "program": "dft", "energy_above_hull_meV_per_atom": 0, "magnetic_order": "none"}, "notes_on_the_results": {"notes": ["Every transition is moved up by 1.23 eV, which makes the least direct gap 5.68 eV, as in HSE06. The band gap in HSE06 is 5.64 eV, and without phonons nothing is absorbed between the two.", "The transition across r²SCAN's least direct gap, at a point near k = (0.15, 0, 0.08), is forbidden or nearly so: its Kane energy 2|p|²/m is under 0.01 eV. The first transition at that point whose mean Kane energy is 1 eV or more lies 2.14 eV higher.", "The polarisations' onsets lie close together: their spread, from where one reaches 1 per μm to where all do, is 0.08 eV.", "Up to 13 eV, the mean ε₂, smoothed by 0.1 eV, has peaks of 4.2 at 6.1 eV, 5.4 at 8.5 eV, 4.0 at 9.2 eV and 2.6 at 11.1 eV."]}, "run_times": {"this_property": ["HSE06 single point with band energies (14 atoms, 24 k-points, bands at 8 k-points): 16 s on 16 vCPUs (AMD EPYC).", "r²SCAN single point with independent-particle optics (14 atoms, 72 k-points, 36-point k-mesh for the optics, 128 bands, k·p interpolation between the k-points): 66 s on 4 vCPUs (Intel Xeon).", "r²SCAN single point with independent-particle optics (14 atoms, 72 k-points, 1 k-point for the optics, 48 empty bands): 49 s on 4 vCPUs (Intel Xeon).", "Together these used 12 vCPU-minutes."]}}